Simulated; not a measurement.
{"formula": "MnIr2Zn", "space_group": "Fm-3m", "property": "plasma frequency and Fermi velocity", "method": {"name": "r²SCAN", "program": "The DFT code and BoltzTraP2 26.3.1", "known_error": "In our tests on 28 metals, its plasma frequencies missed the measured ones by 13% in the median and were mostly too high, most of all in the magnets Fe and FeSn, at 1.7 and 2.6 times the measured."}, "notes": ["BoltzTraP2 interpolated the bands from 512 irreducible k-points. The sums over the Fermi surface are at 300 K, without spin–orbit coupling, averaged over magnetic domains. The plasma frequency is Drude's, unscreened. All electrons are taken to have one mean free path λ, which isn't calculated. Correlations that make electrons heavier are left out.", "These are the figures of the magnetic order that is given, and can change much with that order.", "The remaining notes are on the crystal's structure and ground state.", "r²SCAN can give a metal moments that are too large, or that the real one lacks, and can choose the wrong order."], "structure": {"cell": {"a": 6.011}, "sites": [["Mn", "4a", 0, 0, 0], ["Ir", "8c", 0.25, 0.25, 0.25], ["Zn", "4b", 0.5, 0.5, 0.5]], "relaxed_in": "r²SCAN", "starting_structure": "a calculated one from the Materials Project"}, "values": {"plasma_frequency_eV": 4.2, "rms_fermi_velocity_1e5_m_per_s": 4.17, "resistivity_times_mean_free_path_1e-16_ohm_m2": 12.4}, "ground_state": {"method": "r²SCAN", "program": "dft", "energy_above_hull_meV_per_atom": 15, "magnetic_order": "antiferromagnetic"}, "notes_on_the_results": {"notes": ["On their own k-mesh, these sums have 0.53 states per eV and atom at the Fermi level."]}, "run_times": {"this_property": ["r²SCAN single point with band energies, 5 runs (8 atoms, 864 k-points, spin-polarised): from 12 s (bands at 98 k-points) to 21 s (bands at 512 k-points) on 16 vCPUs (AMD EPYC), summing to 84 s.", "BoltzTraP2, band interpolation and Boltzmann transport, 3 runs (8 atoms, 12 bands): from 7 s (98 irreducible k-points) to 10 s (512 irreducible k-points) on 4 vCPUs (AMD EPYC), summing to 24 s.", "Together these used 24 vCPU-minutes."]}}